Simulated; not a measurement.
{"formula": "SrCoIrO6", "space_group": "P312", "property": "magnetic ground state among collinear orders", "method": {"name": "r²SCAN+U (U = 2.3 eV on Co)", "program": "The DFT code, and the DFT code for spin–orbit coupling, in r²SCAN's locally collinear form", "known_error": "On oxides and halides with a U in our tests, it told rightly whether a magnet has a net moment or is an antiferromagnet in 158 of 184, missed measured ordered moments by 0.3 μB on average, and gave an order to 10 of 11 that really have none. Its competing phases and elements may have used one too. Put on one zero, their energies agreed within 0.13 meV per atom in nine of ten, but about one magnetic run in fifty ended in another state."}, "notes": ["The moments are spins alone, and a site's is that within a sphere whose radius is about 0.4 of its atom's shortest bond. That holds only a third to three quarters of a 4d or 5d ion's spin.", "The values with spin–orbit coupling rest on a further run, with no atom moved and the spins started along c. All the others leave it out.", "The magnetic orders were compared without spin–orbit coupling, which is strong on Ir, and can change which is lowest."], "caution": "Some of these results are doubtful; see the notes after them.", "structure": {"cell": {"a": 5.039, "c": 5.351}, "sites": [["Sr", "1a", 0, 0, 0], ["Co", "1d", "1/3", "2/3", 0.5], ["Ir", "1f", "2/3", "1/3", 0.5], ["O", "6l", 0.0029, 0.3814, 0.6954]], "relaxed_in": "r²SCAN+U (U = 2.3 eV on Co)", "starting_structure": "a calculated one from the Alexandria database"}, "values": {"magnetic_order": "antiferromagnetic", "kind_of_order_is_decided_in_this_method": true, "net_moment_μB_per_formula_unit": 0.0, "site_moments_μB": {"Ir": [0.67, -0.67], "O": [0.19, -0.19, 0.16, -0.16, 0.06, -0.06]}, "with_spin_orbit": {"sizes_of_spin_moments_μB": {"Ir": 0.57, "O": {"from": 0.06, "to": 0.18}}}, "without_it_on_the_same_k_points": {"sizes_of_spin_moments_μB": {"Ir": 0.67, "O": {"from": 0.06, "to": 0.19}}}, "list_of_orders": [{"order": "parallel spins", "energy_meV_per_magnetic_atom": 0}, {"order": "the ground state's order (spins opposed in 2/3 of the Ir–Ir pairs at 5.03 Å and all at 5.36 Å)", "energy_meV_per_magnetic_atom": 9.3}, {"order": "spins opposed in 2/3 of the Ir–Ir pairs at 5.03 Å and half at 5.36 Å", "energy_meV_per_magnetic_atom": 14.7}]}, "ground_state": {"method": "r²SCAN+U", "program": "The DFT code, and the DFT code for spin–orbit coupling, in r²SCAN's locally collinear form", "energy_above_hull_meV_per_atom": 26}, "notes_on_the_results": {"notes": ["By their coarse meshes of k-points, the list's energies can be several meV off.", "Spins are opposed in 2/3 of the Ir–Ir pairs at 5.04 Å and in all at 5.35 Å. The spins form alternating (101) layers, 3.4 Å apart.", "This is the lowest state found from 20 collinear starts. The list's distances and energies, per Ir, are from rougher runs with fewer k-points, on the structure relaxed from parallel spins. With the two compared states relaxed and with the full k-points, this state lies 12.1 meV per Ir below parallel spins. The list leaves out further states, from +124 up.", "In its magnetic order, a distortion strains the crystal by up to 1.2% and shifts atoms by up to 0.03 Å, which is averaged out in the structure that is given. Before that averaging, Ir has 6 O (2 at 1.88, 2 at 1.91 and 2 at 1.92 Å).", "A run that starts from free atoms' orbitals, with high parallel spins, ends instead in another metallic state. That lies 34 meV per atom above the lowest state that a search of the orbitals finds, with both on a starting guess that a learned potential had relaxed and DFT hadn't.", "The crystal comes out as a metal with its U, which suits insulators: a U favours moments, and an order of charges or orbitals that would open a gap can be missed.", "That build's U acts on slightly different orbitals, and its runs started from the ground state's moments, but not from its filling of the orbitals. The spins' common axis was held where it started, and another may be lower in energy. Of the runs with and without the coupling, the DFT code warned, as it usually does for a metal with a U, that a state with another order of spins, orbitals or charges may be lower and have a gap.", "With spin–orbit coupling, Ir's spin density can point many ways within each atom, and r²SCAN has no unique form for that. The run with it takes the locally collinear form, which follows the spin's direction at each point. The gap and Ir's spin can depend strongly on that choice, and on the code. The projected form, which is the DFT code's default and takes only the spin along one axis, tends to give narrower gaps, and the multicollinear form wider ones. None is known to be the most accurate.", "The integral of the spin density's size, whatever its direction, is 2.19 μB per formula unit with the coupling and 2.38 without it."]}}